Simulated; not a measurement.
{"formula": "TiF3", "space_group": "C2/c", "property": "vacancy", "of": {"defect": "Ti vacancy", "charge": 0}, "method": {"name": "r²SCAN+U (U = 1.4 eV on Ti) supercell, relaxed in a fixed cell", "program": "dft", "known_error": ""}, "notes": ["Only the neutral defect was calculated, though in a crystal with a gap a charged one may cost less.", "The remaining notes are on the crystal's structure and ground state.", "In our tests on five chlorides and bromides, the gap in r²SCAN with a U was up to 1.5 eV too narrow. We have tested no fluoride, whose gap may be several eV too narrow.", "r²SCAN+U can choose the wrong magnetic order, or give one to a crystal that really has none.", "A U can give moments to a compound with one d electron that really has none, as it does the metal SrVO₃, and VO₂, whose ions really pair.", "With a U, an order of the d orbitals can distort a crystal far more than it really does."], "caution": "Some of these results are doubtful; see the notes after them.", "structure": {"cell": {"a": 8.957, "b": 5.312, "c": 5.487, "beta": 122.1}, "sites": [["Ti", "4c", 0.25, 0.25, 0], ["F", "4e", 0, 0.6457, 0.25], ["F", "8f", 0.2007, 0.051, 0.2444]], "relaxed_in": "r²SCAN+U (U = 1.4 eV on Ti)", "starting_structure": "a measured one from the Crystallography Open Database"}, "values": {"formation_energy_with_its_atom_put_in_its_element_eV": null, "element_as": null, "change_of_net_moment_muB": null}, "ground_state": {"method": "r²SCAN+U", "program": "dft", "energy_above_hull_meV_per_atom": 0, "magnetic_order": "ferromagnetic"}, "notes_on_the_results": {"notes": ["Those differ slightly, which adds to the error of any difference between the runs, and can by itself fail a check.", "Its energy isn't settled. It changes how the orbitals are filled over 5.0 Å away, so the supercell has left the crystal's state. In a supercell of 64 atoms that repeats every 10.4 Å, the calculation gave 5.87 eV for the vacancy on Ti, against Ti's fitted energy. The cell's net moment changed by −4.00 μB. A lone vacancy's energy in this crystal may be very different, so nothing here counts as a value. A learned potential (PET-OMat) gave DFT its first guess. Five further starting structures for DFT, on one of the sites, had a new bond or two between the vacancy's anions, or one anion moved into the empty site. Those gave no clearly lower form.", "The remaining notes are on the crystal's structure and ground state.", "The crystal's relaxation began in space group R-3c with 8 atoms in the primitive cell, and didn't keep that symmetry."]}, "run_times": {"this_property": ["The learned potential PET-OMat, relaxations of a supercell with a vacancy (63 atoms, 2 defect positions): 60 s on 16 vCPUs (Intel Xeon).", "r²SCAN+U relaxation in a fixed cell, 21 runs (8 k-points, spin-polarised): from 1.8 min (64 atoms, 7 steps) to 9.1 min (63 atoms, 30 steps) on 16 vCPUs, summing to 1.9 h.", "r²SCAN+U relaxation in a fixed cell (63 atoms, 8 k-points, spin-polarised, 6 steps): 11 min on 16 vCPUs (Intel Xeon).", "r²SCAN+U single point (8 atoms, 64 k-points, spin-polarised): 12 s on 4 vCPUs (Intel Xeon).", "r²SCAN+U single point, 7 runs (spin-polarised): from 5 s (8 atoms, 6×6×6 k-mesh) to 2.5 min (63 atoms, 3×3×3 k-mesh) on 16 vCPUs, summing to 9.7 min.", "Together these used 37 vCPU-hours.", "Its runs, timed or not, include those on the perfect crystal, but not any shared ones behind its element's energy."]}}